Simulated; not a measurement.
{"formula": "Li2S5O16", "space_group": "C2/c", "property": "Bader charges", "method": {"name": "r²SCAN, with Bader's analysis of the density", "program": "our DFT code", "known_error": "In our tests on over 100 crystals, our DFT code's and VASP's mean charges of an element differed by 0.01 e in the median, and by about 0.3 e at most, in perchlorates, where our DFT code's match a calculation with all the electrons."}, "notes": ["Sites are numbered by element in the order of the structure's list, and are given only where an element's atoms differ by 0.05 e or more.", "A Bader charge is not an oxidation state: in a salt it's usually smaller, and in an alloy it also counts how the atoms share the space.", "Our own script averages the atoms' charges, and gives any maximum of the density on a bond between two like atoms of a non-metal or metalloid to those atoms.", "The remaining notes are on the crystal's structure and ground state.", "The gap in r²SCAN is typically 20 to 30% too narrow, by our tests."], "structure": {"cell": {"a": 18.689, "b": 6.672, "c": 10.008, "beta": 106.39}, "sites": [["Li", "4a", 0, 0, 0], ["Li", "4c", 0.25, 0.25, 0], ["S", "4e", 0, 0.6349, 0.25], ["S", "8f", 0.122, 0.3763, 0.3917], ["S", "8f", 0.1595, 0.0538, 0.2228], ["O", "8f", 0.0171, 0.2647, 0.8798], ["O", "8f", 0.0665, 0.4868, 0.2479], ["O", "8f", 0.0769, 0.2344, 0.4359], ["O", "8f", 0.0814, 0.0733, 0.1545], ["O", "8f", 0.1592, 0.4694, 0.9828], ["O", "8f", 0.1768, 0.284, 0.3226], ["O", "8f", 0.1796, 0.0942, 0.8303], ["O", "8f", 0.2099, 0.0872, 0.1412]], "relaxed_in": "r²SCAN", "starting_structure": "a calculated one from the Materials Cloud three-dimensional crystals database, as copied in the data set Massive Atomic Diversity"}, "values": {"mean_charges_e": {"Li": 0.93, "S": 3.91, "O": -1.34}, "charges_of_unlike_sites_e": {"S1": 3.96, "S2": 3.91, "S3": 3.89, "O1": -1.36, "O2": -1.25, "O3": -1.36, "O4": -1.4, "O5": -1.35, "O6": -1.24, "O7": -1.38, "O8": -1.37}, "mean_basin_volumes_Å3": {"Li": 3.3, "S": 4.1, "O": 16.7}}, "ground_state": {"method": "r²SCAN", "program": "our DFT code", "energy_above_hull_meV_per_atom": 0, "magnetic_order": "none"}, "run_times": {"this_property": ["Our DFT code, r²SCAN single point with Bader charges (46 atoms, 72 k-points): 36 s on 16 vCPUs (AMD EPYC)."]}}